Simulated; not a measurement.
{"formula": "La2Ni4Ga5", "space_group": "Fmmm", "property": "electric field gradients and quadrupole couplings", "method": {"name": "r²SCAN", "program": "our DFT code", "known_error": "In our tests on 74 crystals, 83 quadrupole couplings of various elements lay typically 10% from the measured ones, and within 25% four times in five, though small ones can be far off."}, "notes": ["The gradients are for atoms at rest. Vzz is the tensor's principal value of largest size. A coupling is the size of eQVzz/h, for the isotope's tabulated quadrupole moment Q (Stone, IAEA, INDC(NDS)-0833, 2021). A site's number counts its element's sites in the structure's order.", "The gradient at Ni is less sure than the known error says. In our repeats of gradients over 0.3 × 10²¹ V/m² that passed our other checks, our DFT code's and VASP's sizes differed by over a quarter at 17 of 48 sites of Ni and 12 of 44 of Ir, against 4% of all others."], "caution": "Some of these results are doubtful; see the notes after them.", "values": {"sites": {"La": {"Vzz_1e21_V_per_m2": 10.0, "asymmetry": 0.23, "isotope": "139La", "quadrupole_coupling_size_MHz": 49.8, "highest_NQR_line_MHz": 10.6}, "Ni": {"Vzz_1e21_V_per_m2": -2.08, "asymmetry": 0.26, "isotope": "61Ni", "quadrupole_coupling_size_MHz": 8.15, "highest_NQR_line_MHz": 4.12}, "Ga1": {"Vzz_1e21_V_per_m2": -10.3, "asymmetry": 0.13, "Vzz_axis": "along c", "isotope": "69Ga", "quadrupole_coupling_size_MHz": 42.6, "highest_NQR_line_MHz": 21.4}, "Ga2": {"Vzz_1e21_V_per_m2": -5.41, "asymmetry": 0.07, "Vzz_axis": "along c", "isotope": "69Ga", "quadrupole_coupling_size_MHz": 22.4, "highest_NQR_line_MHz": 11.2}, "Ga3": {"Vzz_1e21_V_per_m2": -7.24, "asymmetry": 0.34, "Vzz_axis": "along c", "isotope": "69Ga", "quadrupole_coupling_size_MHz": 29.9, "highest_NQR_line_MHz": 15.2}}}, "structure": {"cell": {"a": 5.331, "b": 9.355, "c": 15.126}, "sites": [["La", "8i", 0, 0, 0.363], ["Ni", "16m", 0, 0.1534, 0.1307], ["Ga", "4a", 0, 0, 0], ["Ga", "8e", 0.25, 0.25, 0], ["Ga", "8f", 0.25, 0.25, 0.25]], "relaxed_in": "r²SCAN", "starting_structure": "a calculated one from the Alexandria database"}, "ground_state": {"method": "r²SCAN", "program": "our DFT code", "energy_above_hull_meV_per_atom": 55, "magnetic_order": "none"}, "notes_on_the_results": {"notes": ["By Löwdin's projections, Ga1's p orbital along the axis of Vzz holds 1.00 electrons, and the two across it 0.74 each on average; Ga2's p orbital along the axis of Vzz holds 0.90 electrons, and the two across it 0.74 each on average; Ga3's p orbital along the axis of Vzz holds 0.89 electrons, and the two across it 0.76 each on average. These counts move charge from anions to cations, so they compare only between sites with like neighbours, and to about 0.03 electron. In our tests such counts followed large changes of a gradient, but not always those of about 10%.", "At La and Ni, a coarser mesh of k-points may change the gradient by up to a quarter, or by 0.04 × 10²¹ V/m² where it is small."]}, "run_times": {"this_property": ["Our DFT code, r²SCAN single point with electric field gradients (11 atoms, 1,029 k-points): 19 s on 16 vCPUs (AMD EPYC).", "Our DFT code, r²SCAN single point with electric field gradients (11 atoms, 480 k-points): 32 s on 4 vCPUs (AMD EPYC).", "Our DFT code, r²SCAN single point (11 atoms, 480 k-points): 43 s on 4 vCPUs (AMD EPYC).", "Together these used 10 vCPU-minutes."]}}